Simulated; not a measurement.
{"conductor": "ZrSi2 (C49)", "space_group": "Cmcm (63)", "shape": "a free-standing (001) film", "atoms_in_the_bare_cut's_repeat": "Zr4Si8", "nominal_thickness_nm_at_r²SCAN's_lattice": 0.73, "series": ["The (001) films of ZrSi2 (C49)", "Conductors' bare films of about 0.7 nm in thickness"], "about": "The ballistic conductance counts the channels that are open along the current, with the atoms at rest. It's the most that this perfect periodic structure could pass, with ideal contacts, and isn't a resistivity: a real line conducts far less once it's longer than a mean free path, and roughness can scatter its surface's states most.", "method": "Plane-wave PAW DFT in VASP, in r²SCAN, PBEsol, RPBE and PBEsol+SOC, at 450 eV, with the datasets Si and Zr_sv, about 15 Å of vacuum and no dipole correction. The structure is r²SCAN's, and in PBEsol and RPBE it's scaled evenly to that method's own bulk volume, without being relaxed again. PBEsol+SOC adds spin–orbit coupling to PBEsol's converged potential, without further self-consistency. The self-consistent run, which gives the work function, has a Gaussian smearing of 0.06 eV, and k-points that span 60 Å or more. In its fixed potential we took the bands and their slopes at 856 k-points in r²SCAN, on a mesh that is 3 times as fine near the Fermi level. Our own script then continued each level linearly across its cell of that mesh, found the chemical potential at 300 K, and averaged the number of open channels over the electrons' energies. The bulk's values are calculated likewise, along the same direction. The nominal thickness is that of a layer that holds the conductor's atoms at the bulk's mean volume for an atom. The excess energy is at 0 K, over as much of the bulk crystal as its atoms make. 1 fΩ m² is 10⁻¹⁵ Ω m², and one quantum is 77.5 µS.", "structure_found_by": "It's a flat cut through the crystal. It keeps r²SCAN's bulk lattice along its plane, in the shortest repeat. PBEsol relaxed all its atoms, both as cut and from a shaken start with no symmetry. The shaken one ended no lower, to within 5 meV, so r²SCAN then relaxed the other. Longer repeats and other packings weren't searched, so it needn't be the lowest form, and a real film might reconstruct or break up. r²SCAN's relaxation has 0.1 eV of smearing, and k-points that span 40 Å or more. With those it also tried a start with parallel moments and one with mixed signs. No moment of 0.1 μB stayed that lowers the cell by 3 meV, so the final runs start with no spin.", "tests": "Our sums gave free electrons' exact conductance within 1% in one, two and three dimensions, but they can miscount at a node or a small gap, usually upwards, unless the mesh there is very fine. Several metals' bulk conductances are within about 1% of those that a second code, our DFT code, gave by another method, and CoSi's and CuAl2's within 3%. A finer mesh moved most tested bulks' by at most about 1%. In seven films, of Cu, Ru, Mo, NiAl, MoP, CoSi and NbAs, a cutoff of 600 eV, 5 Å more vacuum, denser k-points or a finer mesh for the bands moved r²SCAN's conductance by at most 1.1%, its excess energy by 0.4% and its work function by 0.03 eV (0.7%). ", "lab_check": "The conductance hasn't been checked against measurements. The work functions missed our check, on 24 clean faces of ten elements, in films of 1.5 nm or more, against Derry, Kern and Worth's recommended values (as arXiv:1902.07811 quotes them). On average r²SCAN's were 0.28 eV (5.9%) off, PBEsol's 0.20 eV (4.2%) and RPBE's 0.41 eV (8.7%), mostly too low, where our mark was 5%. Their changes between faces were 38 to 43% off, against a mark of 35%, though about 89% had the right sign.", "results": {"r²SCAN": {"ballistic_conductance_along": {"[100]": {"in_quanta_of_2e2_over_h_per_nm_of_width": 3.54, "per_area_of_the_cross_section_per_fOhm_m2": 0.374, "the_bulk's_per_fOhm_m2": 0.332, "over_the_bulk's": 1.13, "quanta_with_the_chemical_potential_shifted_by_eV": {"-0.2": 4.69, "-0.1": 4.39, "+0.1": 3.55, "+0.2": 3.55}, "conductivity_over_the_bulk's_if_all_states_had_one_lifetime": 0.809}, "[1-10]": {"in_quanta_of_2e2_over_h_per_nm_of_width": 4.47, "per_area_of_the_cross_section_per_fOhm_m2": 0.473, "the_bulk's_per_fOhm_m2": 0.226, "over_the_bulk's": 2.09, "quanta_with_the_chemical_potential_shifted_by_eV": {"-0.2": 4.51, "-0.1": 5.0, "+0.1": 4.37, "+0.2": 3.95}, "conductivity_over_the_bulk's_if_all_states_had_one_lifetime": 2.51}}, "density_of_states_at_the_chemical_potential_per_eV_and_atom_of_the_conductor": 0.377, "the_bulk's_density_of_states": 0.206, "work_function_eV": 4.38, "excess_energy_eV_per_atom": 0.448, "excess_energy_per_nominal_surface_J_m2": 1.57}, "PBEsol": {"lengths_scaled_by": 0.9918, "ballistic_conductance_along": {"[100]": {"in_quanta_of_2e2_over_h_per_nm_of_width": 3.8, "per_area_of_the_cross_section_per_fOhm_m2": 0.405, "the_bulk's_per_fOhm_m2": 0.34, "over_the_bulk's": 1.19, "quanta_with_the_chemical_potential_shifted_by_eV": {"-0.2": 4.87, "-0.1": 4.49, "+0.1": 3.77, "+0.2": 3.81}, "conductivity_over_the_bulk's_if_all_states_had_one_lifetime": 0.879}, "[1-10]": {"in_quanta_of_2e2_over_h_per_nm_of_width": 4.53, "per_area_of_the_cross_section_per_fOhm_m2": 0.482, "the_bulk's_per_fOhm_m2": 0.242, "over_the_bulk's": 2.0, "quanta_with_the_chemical_potential_shifted_by_eV": {"-0.2": 4.43, "-0.1": 4.91, "+0.1": 4.43, "+0.2": 3.97}, "conductivity_over_the_bulk's_if_all_states_had_one_lifetime": 2.3}}, "density_of_states_at_the_chemical_potential_per_eV_and_atom_of_the_conductor": 0.382, "the_bulk's_density_of_states": 0.217, "work_function_eV": 4.39, "excess_energy_eV_per_atom": 0.49, "excess_energy_per_nominal_surface_J_m2": 1.75}, "RPBE": {"lengths_scaled_by": 1.0066, "ballistic_conductance_along": {"[100]": {"in_quanta_of_2e2_over_h_per_nm_of_width": 3.64, "per_area_of_the_cross_section_per_fOhm_m2": 0.382, "the_bulk's_per_fOhm_m2": 0.341, "over_the_bulk's": 1.12, "quanta_with_the_chemical_potential_shifted_by_eV": {"-0.2": 4.61, "-0.1": 4.53, "+0.1": 3.68, "+0.2": 3.66}, "conductivity_over_the_bulk's_if_all_states_had_one_lifetime": 0.803}, "[1-10]": {"in_quanta_of_2e2_over_h_per_nm_of_width": 4.46, "per_area_of_the_cross_section_per_fOhm_m2": 0.469, "the_bulk's_per_fOhm_m2": 0.232, "over_the_bulk's": 2.02, "quanta_with_the_chemical_potential_shifted_by_eV": {"-0.2": 4.3, "-0.1": 4.99, "+0.1": 4.38, "+0.2": 3.89}, "conductivity_over_the_bulk's_if_all_states_had_one_lifetime": 2.43}}, "density_of_states_at_the_chemical_potential_per_eV_and_atom_of_the_conductor": 0.413, "the_bulk's_density_of_states": 0.232, "work_function_eV": 4.21, "excess_energy_eV_per_atom": 0.392, "excess_energy_per_nominal_surface_J_m2": 1.36}, "PBEsol+SOC": {"lengths_scaled_by": 0.9918, "ballistic_conductance_along": {"[100]": {"in_quanta_of_2e2_over_h_per_nm_of_width": 3.79, "per_area_of_the_cross_section_per_fOhm_m2": 0.404, "the_bulk's_per_fOhm_m2": 0.34, "over_the_bulk's": 1.19, "quanta_with_the_chemical_potential_shifted_by_eV": {"-0.2": 4.86, "-0.1": 4.46, "+0.1": 3.77, "+0.2": 3.8}, "conductivity_over_the_bulk's_if_all_states_had_one_lifetime": 0.879}, "[1-10]": {"in_quanta_of_2e2_over_h_per_nm_of_width": 4.51, "per_area_of_the_cross_section_per_fOhm_m2": 0.481, "the_bulk's_per_fOhm_m2": 0.241, "over_the_bulk's": 1.99, "quanta_with_the_chemical_potential_shifted_by_eV": {"-0.2": 4.42, "-0.1": 4.88, "+0.1": 4.42, "+0.2": 3.96}, "conductivity_over_the_bulk's_if_all_states_had_one_lifetime": 2.29}}, "density_of_states_at_the_chemical_potential_per_eV_and_atom_of_the_conductor": 0.382, "the_bulk's_density_of_states": 0.218}}, "agreement_on_the_conductance_per_area": {"[100]": {"range_across_methods_as_percent_of_their_mean": 8, "it_is": "above the bulk's in every method"}, "[1-10]": {"range_across_methods_as_percent_of_their_mean": 3, "it_is": "above the bulk's in every method"}}, "inside_the_film": {"about": "In r²SCAN. The shares of the conductance along [100] weigh each state by its projections on the atoms' spheres, which favour d orbitals.", "layers": 4, "spacings_of_the_top_layers_in_the_bulk_and_here_A": [[1.832, 1.76], [1.832, 1.92], [1.832, 1.76]], "percent_of_the_conductance_by_layer_from_the_top": [["ZrSi2", 27.7], ["ZrSi2", 22.3], ["ZrSi2", 22.3], ["ZrSi2", 27.7]]}, "structure_in_r²SCAN": {"repeat_A": [[3.689, 0.0, 0.0], [1.8445, 7.4313, 0.0]], "currents'_directions": {"[100]": [1.0, 0.0, 0.0], "[1-10]": [0.241, -0.971, 0.0]}, "atoms_A": [["Si", 5.533, -3.63, 7.634], ["Si", 5.533, 0.497, 7.385], ["Zr", 3.689, -1.531, 7.569], ["Si", 3.689, -3.707, 9.258], ["Si", 5.533, -0.791, 9.369], ["Zr", 1.844, -5.912, 9.243], ["Si", 5.533, -3.724, 11.242], ["Si", 5.533, 0.791, 11.131], ["Zr", 3.689, -1.519, 11.257], ["Si", 3.689, -3.801, 12.866], ["Si", 5.533, -0.497, 13.115], ["Zr", 1.844, -5.901, 12.931]]}, "run_times": ["r²SCAN relaxation of a bulk crystal, in VASP, 2 runs (6 atoms): 143 to 250 s each on 16 vCPUs (AMD EPYC, Intel Xeon).", "r²SCAN bands of a bulk crystal, in VASP (6 atoms): 4,991 s on 32 vCPUs (AMD EPYC).", "PBEsol relaxation of a bulk crystal, in VASP, 2 runs (6 atoms): 55 to 274 s each on 16 vCPUs (AMD EPYC, Intel Xeon).", "PBEsol bands of a bulk crystal, in VASP (6 atoms): 1,603 s on 32 vCPUs (Intel Xeon).", "RPBE relaxation of a bulk crystal, in VASP, 2 runs (6 atoms): 57 to 218 s each on 16 vCPUs (AMD EPYC, Intel Xeon).", "RPBE bands of a bulk crystal, in VASP (6 atoms): 1,637 s on 32 vCPUs (AMD EPYC).", "PBEsol bands with spin–orbit coupling of a bulk crystal, in VASP (6 atoms): 8,973 s on 32 vCPUs (Intel Xeon).", "PBEsol relaxation of a film, in VASP, 2 runs (12 atoms): 522 to 819 s each on 16 vCPUs (Intel Xeon).", "r²SCAN relaxation of a film, in VASP (12 atoms): 932 s on 16 vCPUs (Intel Xeon).", "r²SCAN single point of a film, in VASP, 2 runs (12 atoms): 632 to 717 s each on 16 vCPUs (AMD EPYC).", "r²SCAN bands of a film, in VASP (12 atoms): 11,198 s on 16 vCPUs (Intel Xeon).", "r²SCAN single point of a bulk crystal, in VASP (6 atoms): 322 s on 16 vCPUs (AMD EPYC).", "PBEsol bands of a film, in VASP (12 atoms): 2,504 s on 16 vCPUs (AMD EPYC).", "PBEsol single point of a bulk crystal, in VASP (6 atoms): 247 s on 16 vCPUs (AMD EPYC).", "RPBE bands of a film, in VASP (12 atoms): 3,765 s on 16 vCPUs (AMD EPYC).", "RPBE single point of a bulk crystal, in VASP (6 atoms): 207 s on 16 vCPUs (AMD EPYC).", "PBEsol bands with spin–orbit coupling of a film, in VASP (12 atoms): 27,477 s on 16 vCPUs (AMD EPYC)."]}